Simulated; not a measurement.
{"formula": "Cs2Tl2MnCl6", "space_group": "C2/m", "property": "relaxed structure and formation energy", "method": {"name": "r²SCAN+U+rVV10 (U = 1.7 eV on Mn)", "program": "our DFT code", "known_error": "On oxides and halides with a U in our tests, it missed measured formation enthalpies by 0.03 eV per atom and volumes by 2% on average. Its competing phases and elements may have used any of our builds. Put on one zero, their energies agreed within 0.13 meV per atom in nine of ten, but about one magnetic run in fifty ended in another state."}, "notes": ["A learned potential took the relaxation's first steps, and DFT finished it. No distortion of lower symmetry was looked for, except any that an order of spins or orbitals brings, so the crystal may be unstable against one.", "The values with spin–orbit coupling rest on a further run, with no atom moved and the spins started along c. All the others leave it out. In our tests on six compounds, our DFT code and VASP differed by 0.01 eV per atom on average in the coupling's effect on the formation energy.", "The hull is built from a list of measured and predicted phases of these elements, in the same method. Most of those were relaxed by a learned potential and then loosely by DFT, which in a few left the potential's cell as it was.", "The energies of the metals with a U, and of O₂, F₂ and Cl₂, each have a shift that is fitted to measured formation enthalpies.", "A label such as Cl1 counts that element's sites, in the structure's order.", "The formation energy is relative to bcc Cs, hcp Tl, Mn's fitted energy and Cl₂'s fitted energy.", "Our list of phases has no other structure of this formula, so none was compared.", "In our tests on five chlorides and bromides, the gap in r²SCAN with a U was up to 1.5 eV too narrow.", "With spin–orbit coupling a gap in r²SCAN+U+rVV10 is usually too narrow, so it needn't be nearer the real one than the gap without.", "r²SCAN+U+rVV10 can choose the wrong magnetic order, or give one to a crystal that really has none."], "caution": "Some of these results are doubtful; see the notes after them.", "structure": {"cell": {"a": 8.546, "b": 13.3, "c": 6.953, "beta": 111.72}, "sites": [["Cs", "4g", 0, 0.3478, 0], ["Tl", "4h", 0, 0.1806, 0.5], ["Mn", "2a", 0, 0, 0], ["Cl", "4i", 0.1643, 0, 0.7569], ["Cl", "8j", 0.2026, 0.1352, 0.2231]], "relaxed_in": "r²SCAN+U+rVV10 (U = 1.7 eV on Mn)", "before_relaxation": {"source": "a calculated one from the Alexandria database", "space_group": "C2/m", "cell": {"a": 8.545, "b": 13.667, "c": 7.464, "beta": 107.59}, "sites": [["Cs", "4g", 0, 0.3434, 0], ["Tl", "4h", 0, 0.1612, 0.5], ["Mn", "2a", 0, 0, 0], ["Cl", "4i", 0.1767, 0, 0.7632], ["Cl", "8j", 0.1856, 0.1315, 0.2009]]}}, "values": {"formation_energy_eV_per_atom": -1.649, "energy_above_hull_meV_per_atom": 90, "band_gap_eV": 3.47, "gap_is_direct": true, "least_direct_gap_eV": 3.47, "density_g_per_cm3": 4.26, "volume_Å3_per_atom": 33.37, "magnetic_order": "ferromagnetic", "kind_of_order_is_decided_in_this_method": false, "net_moment_μB_per_formula_unit": 5.0, "formation_energy_with_spin_orbit_eV_per_atom": -1.618, "band_gap_with_spin_orbit_eV": 3.25, "dimensions_of_bonding": 3, "is_polar": false, "nearest_neighbours_Å": {"Mn–Cl": 2.57, "Tl–Cl": 3.01, "Cs–Cl": 3.38}, "neighbours": {"Cs": "6 Cl (2 at 3.38, 2 at 3.40 and 2 at 3.44 Å)", "Tl": "6 Cl (2 at 3.01, 2 at 3.09 and 2 at 3.54 Å)", "Mn": "6 Cl (2 at 2.57 and 4 at 2.58 Å) [MnCl₆ octahedron]", "Cl1": "1 Mn at 2.57 Å, 2 Tl at 3.01 Å and 2 Cs at 3.40 Å", "Cl2": "1 Mn at 2.58 Å, 2 Tl at 3.09 and 3.54 Å and 2 Cs at 3.38 and 3.44 Å"}, "lowest_mixture_of_other_formulas": [{"formula": "Cs2MnCl4", "space_group": "I4/mmm", "share_of_atoms": 0.636, "formation_energy_eV_per_atom": -2.071, "structure_is_from": "the Materials Project"}, {"formula": "TlCl", "space_group": "Pm-3m", "share_of_atoms": 0.364, "formation_energy_eV_per_atom": -1.158, "structure_is_from": "the Materials Project"}], "energy_above_that_mixture_meV_per_atom": 90}, "notes_on_the_results": {"notes": ["Another state ties with parallel spins, which are shown by convention.", "The lowest orders that were compared lie within 1 meV per magnetic atom of each other, so in this method the crystal would order only below about 10 K, if at all, unless other pairs of spins couple more strongly.", "Through its 6 Cl, Tl shares edges with 3 Tl and 2 Mn, and corners with 2 Mn. Through its 6 Cl, Mn shares edges with 4 Tl, and corners with 4 Tl. That count leaves out Cs.", "The magnetic order is undecided, since the lowest states are too close to rank with confidence.", "Occupations of the d shells' natural orbitals, out of 1 for each spin, with U = 1.7 eV on Mn: Mn, majority 1.00 × 3, 0.99 × 2 and minority 0.09 × 2, 0.02 × 3.", "The band gap is direct, at a point near k = (0.61, 0, −0.06). Both edges of the gap belong to the majority spin. Here k is in the reciprocal axes of the conventional cell."]}, "run_times": {"relaxation_and_ground_state": ["The learned potential PET-OMat, first guess at the structure, which DFT may not use (11 atoms): 13 s on 4 vCPUs (AMD EPYC).", "Our DFT code, r²SCAN+U+rVV10 single point, 7 runs (11 atoms, spin-polarised): from 14 s (24 k-points, light settings) to 20 s (3×3×3 k-mesh) on 4 vCPUs (Intel Xeon), summing to 1.9 min.", "Our DFT code, r²SCAN+U+rVV10 single point, 13 runs (spin-polarised): from 7 s (22 atoms, 12 k-points, light settings) to 20 s (22 atoms, 60 k-points) on 16 vCPUs, summing to 2.5 min.", "Our DFT code, r²SCAN+U+rVV10 relaxation, 2 runs (11 atoms, spin-polarised): 14 s (24 k-points, 2 steps) and 18 s (3×3×3 k-mesh, 8 steps) on 16 vCPUs (Intel Xeon).", "Our DFT code, r²SCAN+U+rVV10 single point with band energies, 4 runs (11 atoms, spin-polarised): from 10 s (3×3×3 k-mesh, bands at 16 k-points) to 36 s (120 k-points, bands at 79 k-points) on 16 vCPUs (Intel Xeon), summing to 89 s.", "Our DFT code, r²SCAN+U+rVV10+SOC single point with band energies, 2 runs (11 atoms, 3×3×3 k-mesh): 23 s (bands at 16 k-points) and 25 s (with a search for the band edges over many further k-points) on 16 vCPUs (Intel Xeon).", "Together these used 95 vCPU-minutes."]}}